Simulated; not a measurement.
{"formula": "Hf4ZrN4", "space_group": "I4/m", "property": "electric field gradients and quadrupole couplings", "method": {"name": "r²SCAN", "program": "dft", "known_error": "In our tests on 74 crystals, 83 quadrupole couplings of various elements lay typically 10% from the measured ones, and within 25% four times in five, though small ones can be far off."}, "notes": ["The gradients are for atoms at rest. Vzz is the tensor's principal value of largest size. A coupling is the size of eQVzz/h, for the isotope's tabulated quadrupole moment Q (Stone, IAEA, INDC(NDS)-0833, 2021).", "Spin–orbit coupling is left out, which can move the gradients at and beside Hf. In our tests it moved some heavy elements' by next to nothing, and Bi's in Bi₂Se₃ by over half."], "caution": "Some of these results are doubtful; see the notes after them.", "values": {"sites": {"Hf": {"Vzz_1e21_V_per_m2": 3.0, "asymmetry": 0.86, "isotope": "177Hf", "quadrupole_coupling_size_MHz": 244, "highest_NQR_line_MHz": 48.2}, "Zr": {"Vzz_1e21_V_per_m2": 4.45, "asymmetry": 0.0, "isotope": "91Zr", "quadrupole_coupling_size_MHz": 18.9, "highest_NQR_line_MHz": 5.68}, "N": {"Vzz_1e21_V_per_m2": 0.43, "asymmetry": 0.62, "Vzz_axis": "at right angles to c", "isotope": "14N", "quadrupole_coupling_size_MHz": 0.214, "highest_NQR_line_MHz": 0.194}}}, "structure": {"cell": {"a": 7.207, "c": 4.5}, "sites": [["Hf", "8h", 0.1923, 0.3934, 0], ["Zr", "2a", 0, 0, 0], ["N", "8h", 0.1008, 0.6932, 0]], "relaxed_in": "r²SCAN", "starting_structure": "a calculated one from the Alexandria database"}, "ground_state": {"method": "r²SCAN", "program": "dft", "energy_above_hull_meV_per_atom": 46, "magnetic_order": "none"}, "notes_on_the_results": {"notes": ["By Löwdin's projections, N's p orbital along the axis of Vzz holds 1.40 electrons, and the two across it 1.42 each on average. These counts move charge from anions to cations, so they compare only between sites with like neighbours, and to about 0.03 electron. In our tests an imbalance of under 0.2 electron followed the gradient poorly.", "At Hf and Zr, a coarser mesh of k-points may change the gradient by up to a quarter, or by 0.04 × 10²¹ V/m² where it is small.", "Where the asymmetry is near 1, Vzz's sign and axis say little."]}, "run_times": {"this_property": ["r²SCAN single point with electric field gradients, 2 runs (9 atoms): 14 s (2,048 k-points) and 21 s (4,000 k-points) on 16 vCPUs (AMD EPYC).", "r²SCAN single point (9 atoms, 768 k-points): 27 s on 4 vCPUs (AMD EPYC).", "Together these used 11 vCPU-minutes."]}}